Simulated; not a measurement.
{"material": "amorphous Sn₆₁In₃₉ oxide", "family": "amorphous oxide semiconductors", "design": {"base": "In", "second": "Sn", "second_percent": 61, "third": null, "third_percent": 0, "fourth": null, "fourth_percent": 0}, "nominal_atomic_percent": {"In": 13.9, "O": 64.35, "Sn": 21.75}, "method": "One cell of this glass, which learned potentials quenched from the melt and DFT then relaxed. One cell's values scatter about the glass's. Springs kept the hot anions from pairing. So fast a quench leaves more disorder than a real glass has, and the composition may really crystallise or unmix. VASP then calculated the cells in r²SCAN+rVV10 at one k-point, without spin. A cell counts as relaxed if no force is over 0.15 eV/Å. A learned potential proposes how the ions follow a strain or a field, and directions in which it slides are pinned. That can leave one cell's modulus a fifth too high. The moduli are Voigt's averages, an upper bound. Neighbours are counted within 1.32 times the cation's usual distance to its three nearest anions, and their means are over the cations. The mean bond length averages each kind of bond's median. The formation energy is from the elements' crystals and molecules, whose runs had their own cutoff and k-meshes, with no correction. The electrons' responses are plain r²SCAN's. The spectrum is of independent electrons on a finer mesh, with the empty bands raised by HSE06's shift. Tauc's line is fitted where α is 30,000 to 200,000 per cm, and no gap is given where it ends well below the cells' lowest transitions. The index is at 633 nm, from ε∞ in a finite field, with that spectrum's dispersion.", "check_against_measurements": {"summary": "Against measurements on dense films and bulk glasses of oxides and oxynitrides, this method's mean error, and its root-mean-square error in a change, were: density 1% low and 5% (45 cases); Young's modulus 18% low and 21% (29 cases); index 1% high and 3% (34 cases); dielectric constant κ 3% low and 37% (76 cases); Tauc gap 13% low and 23% (31 cases, and 1 with no value). Over amorphous materials of all sorts, they were 1% high and 2% for 50 bond lengths, and 1% high and 13% for 53 coordination numbers. No formation energy or thermal conductivity was compared.", "properties": {"density": {"bar": "met", "least_change_taken_as_resolved": "12%"}, "Young's modulus": {"bar": "missed, with an error in a change of 21% (23% among films), against a bar of 11% and 64% for predicting no change", "least_change_taken_as_resolved": "26%"}, "refractive index": {"bar": "missed, with an error in a change of 4.1% among films, against a bar of 3.5% and 19% for predicting no change", "least_change_taken_as_resolved": "7%"}, "dielectric constant κ": {"bar": "missed, with an error in a change of 37% (45% among films), against a bar of 15% and 90% for predicting no change", "least_change_taken_as_resolved": "57%"}, "mean bond length": {"bar": "missed, with an error in a change of 2.7% among films, against a bar of 2% and 22% for predicting no change", "least_change_taken_as_resolved": "4%"}, "mean coordination number": {"bar": "missed, with an error in a change of 13% (15% among films), against a bar of 10% and 69% for predicting no change", "least_change_taken_as_resolved": "17%"}}}, "atoms_in_the_cell": {"In": 14, "O": 65, "Sn": 22}, "density_g_per_cm3": 6.726, "youngs_modulus_gpa": 101.326, "mean_coordination": 5.778, "mean_bond_length_angstrom": 2.099, "formation_energy_ev_per_atom": -1.769, "bulk_modulus_gpa": 114.523, "shear_modulus_gpa": 37.458, "failures": [], "structure_from_the_learned_potential": {"cubic_cell_side_angstrom": 10.939, "positions_angstrom": {"In": [[2.648, 2.511, 10.44], [5.625, 9.181, 9.544], [0.644, 4.945, 6.748], [6.447, 0.997, 3.895], [5.033, 3.31, 1.67], [10.705, 9.879, 6.705], [0.548, 9.949, 0.387], [9.131, 7.437, 1.346], [8.497, 4.124, 2.536], [8.141, 3.32, 7.5], [6.264, 4.202, 4.83], [6.31, 5.532, 10.256], [7.192, 1.848, 10.325], [3.312, 7.532, 0.357]], "O": [[7.071, 1.621, 5.836], [1.147, 2.849, 1.164], [7.056, 9.701, 7.7], [2.466, 7.602, 4.801], [0.554, 9.484, 4.664], [5.945, 0.194, 2.052], [3.24, 2.379, 8.274], [4.182, 1.941, 3.087], [5.302, 5.218, 3.231], [6.905, 7.382, 9.406], [4.34, 9.364, 0.346], [4.452, 1.662, 0.235], [0.587, 0.88, 7.227], [8.835, 1.856, 8.811], [2.099, 0.251, 1.316], [7.903, 10.485, 3.289], [10.606, 6.023, 8.272], [8.283, 4.91, 4.495], [4.734, 5.054, 8.75], [1.633, 9.293, 7.631], [1.476, 3.317, 5.795], [7.953, 6.875, 6.773], [6.754, 2.987, 3.146], [2.095, 6.323, 7.621], [4.041, 7.732, 9.183], [7.168, 8.428, 1.441], [5.136, 6.525, 0.772], [9.478, 9.401, 0.76], [9.617, 6.733, 10.454], [9.923, 3.519, 6.462], [9.756, 0.502, 5.393], [5.809, 10.214, 5.281], [1.77, 0.682, 9.567], [4.173, 5.425, 5.883], [1.161, 5.532, 10.73], [9.537, 3.733, 0.696], [1.172, 8.857, 2.197], [0.045, 5.809, 2.451], [4.59, 10.679, 8.256], [6.489, 4.329, 6.841], [1.508, 8.328, 10.437], [0.495, 3.429, 9.122], [10.488, 0.781, 10.763], [8.37, 4.89, 9.067], [7.738, 5.894, 1.763], [10.623, 0.177, 2.551], [7.152, 7.45, 4.337], [9.708, 7.924, 3.343], [4.712, 7.826, 3.591], [9.98, 2.801, 3.342], [10.09, 8.585, 8.329], [4.585, 2.749, 5.674], [10.918, 6.45, 5.303], [2.607, 6.587, 2.207], [6.49, 3.664, 0.18], [2.55, 4.416, 3.55], [8.98, 8.926, 5.635], [3.125, 10.845, 5.886], [3.388, 4.158, 0.672], [4.929, 8.081, 6.455], [6.216, 2.112, 8.373], [8.296, 1.401, 1.184], [3.515, 10.212, 3.314], [6.889, 10.69, 10.353], [1.445, 1.433, 4.158]], "Sn": [[9.608, 9.976, 3.962], [6.119, 0.441, 7.127], [7.701, 10.356, 1.238], [10.324, 4.836, 10.115], [6.186, 7.04, 2.458], [10.826, 1.565, 8.979], [10.292, 1.939, 1.485], [2.968, 2.682, 4.509], [1.571, 10.607, 3.205], [2.654, 0.224, 7.808], [4.081, 6.588, 7.561], [10.739, 2.211, 5.166], [3.637, 6.111, 4.008], [8.724, 7.021, 8.635], [0.831, 7.379, 3.515], [8.964, 6.716, 4.949], [4.103, 0.084, 1.418], [6.929, 8.568, 6.036], [3.945, 9.212, 4.995], [0.987, 7.659, 8.673], [1.662, 4.8, 1.601], [4.797, 3.408, 7.59]]}}, "structure_relaxed_by_dft": {"cubic_cell_side_angstrom": 10.909, "positions_angstrom": {"In": [[2.638, 2.52, 10.394], [5.606, 9.162, 9.53], [0.652, 4.918, 6.74], [6.438, 0.991, 3.886], [5.016, 3.319, 1.671], [10.675, 9.851, 6.687], [0.541, 9.924, 0.371], [9.109, 7.42, 1.346], [8.478, 4.109, 2.527], [8.115, 3.318, 7.471], [6.257, 4.176, 4.817], [6.302, 5.525, 10.235], [7.166, 1.854, 10.302], [3.292, 7.515, 0.369]], "O": [[7.089, 1.628, 5.828], [1.15, 2.834, 1.163], [7.056, 9.682, 7.678], [2.459, 7.579, 4.811], [0.56, 9.449, 4.653], [5.932, 0.195, 2.039], [3.221, 2.374, 8.232], [4.161, 1.919, 3.059], [5.288, 5.196, 3.225], [6.876, 7.372, 9.371], [4.309, 9.352, 0.346], [4.442, 1.67, 0.212], [0.585, 0.892, 7.186], [8.803, 1.853, 8.783], [2.082, 0.255, 1.303], [7.866, 10.431, 3.286], [10.569, 6.018, 8.237], [8.262, 4.89, 4.486], [4.721, 5.035, 8.743], [1.642, 9.267, 7.593], [1.492, 3.292, 5.796], [7.928, 6.853, 6.761], [6.738, 2.971, 3.136], [2.097, 6.298, 7.604], [4.023, 7.716, 9.167], [7.136, 8.407, 1.417], [5.114, 6.51, 0.775], [9.451, 9.377, 0.749], [9.585, 6.721, 10.429], [9.898, 3.513, 6.445], [9.716, 0.496, 5.38], [5.793, 10.195, 5.267], [1.76, 0.673, 9.536], [4.147, 5.385, 5.886], [1.156, 5.522, 10.7], [9.517, 3.722, 0.69], [1.166, 8.816, 2.179], [0.037, 5.776, 2.459], [4.579, 10.642, 8.217], [6.469, 4.34, 6.824], [1.503, 8.306, 10.403], [0.501, 3.426, 9.081], [10.452, 0.785, 10.726], [8.34, 4.877, 9.044], [7.716, 5.877, 1.76], [10.585, 0.168, 2.543], [7.133, 7.431, 4.321], [9.681, 7.896, 3.337], [4.695, 7.804, 3.59], [9.957, 2.792, 3.342], [10.062, 8.585, 8.322], [4.59, 2.704, 5.654], [10.898, 6.418, 5.289], [2.593, 6.564, 2.221], [6.475, 3.664, 0.186], [2.558, 4.383, 3.545], [8.961, 8.893, 5.629], [3.115, 10.844, 5.852], [3.377, 4.162, 0.666], [4.92, 8.046, 6.437], [6.183, 2.115, 8.357], [8.273, 1.402, 1.192], [3.504, 10.172, 3.298], [6.881, 10.669, 10.309], [1.431, 1.419, 4.133]], "Sn": [[9.578, 9.943, 3.952], [6.118, 0.451, 7.112], [7.681, 10.331, 1.227], [10.289, 4.827, 10.079], [6.166, 7.027, 2.451], [10.788, 1.563, 8.944], [10.266, 1.928, 1.485], [2.963, 2.643, 4.502], [1.563, 10.566, 3.187], [2.648, 0.237, 7.779], [4.077, 6.565, 7.556], [10.714, 2.198, 5.164], [3.63, 6.085, 4.012], [8.7, 7.017, 8.616], [0.828, 7.354, 3.515], [8.941, 6.69, 4.944], [4.087, 0.108, 1.413], [6.913, 8.546, 6.017], [3.927, 9.189, 4.987], [0.989, 7.639, 8.639], [1.651, 4.782, 1.602], [4.78, 3.409, 7.559]]}}, "run_times": ["melt and quench on the learned potential PET-MAD-S 1.6 (101 atoms): 7,443 s on 16 vCPUs (AMD EPYC).", "r²SCAN+rVV10 relaxation in VASP, 6 runs (101 atoms): 531 to 2,863 s each on 16 vCPUs (AMD EPYC, Intel Xeon).", "r²SCAN response to a field in VASP, 4 runs (101 atoms): 1,452 to 2,084 s each on 16 vCPUs (AMD EPYC, Intel Xeon).", "r²SCAN+rVV10 force constants in VASP, 4 runs (101 atoms): 760 to 1,262 s each on 16 vCPUs (AMD EPYC, Intel Xeon).", "r²SCAN+rVV10 elastic constants in VASP, 6 runs (101 atoms): 1,283 to 1,845 s each on 16 vCPUs (AMD EPYC, Intel Xeon).", "HSE06 levels in VASP, 4 runs (101 atoms): 206 to 375 s each on 16 vCPUs (AMD EPYC, Intel Xeon).", "r²SCAN optical spectrum in VASP, 4 runs (101 atoms): 1,335 to 2,347 s each on 16 vCPUs (AMD EPYC).", "melt and quench on the learned potential PET-MAD-S 1.6 (with VASP's single points, to correct its pressure), 4 runs (101 atoms): 2,807 to 5,791 s each on 16 vCPUs (AMD EPYC).", "melt and quench on the learned potential PET-MAD-S 1.6 (101 atoms): 8,531 s on 4 vCPUs (AMD EPYC)."]}